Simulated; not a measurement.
{"formula": "Ba2(CN2)F2", "space_group": "P-3m1", "property": "lattice thermal conductivity", "of": {"temperature_K": 600}, "method": {"name": "the phonons' Boltzmann equation with three-phonon, four-phonon and isotope scattering, and wave-like tunnelling between branches, on forces from r²SCAN", "program": "The DFT code, phono3py 4.13 and FourPhonon 1.3, with our own scripts for the force constants", "known_error": "In our tests near 300 K, some in PBEsol, crystals that were too anharmonic for this method or had imaginary modes came out at 0.3 to 4 times the measured value."}, "notes": ["The crystal is taken as perfectly ordered, and any mixing of its elements on one kind of site, as in a solid solution, would usually lower the conductivity, and greatly if their masses differ widely.", "Wavevectors q are in the reciprocal axes of the conventional cell.", "The remaining notes are on the crystal's structure and ground state.", "The gap in r²SCAN is typically 20 to 30% too narrow, by our tests."], "caution": "Some of these results are doubtful; see the notes after them.", "structure": {"cell": {"a": 4.349, "c": 8.614}, "sites": [["Ba", "2d", "1/3", "2/3", 0.2908], ["C", "1a", 0, 0, 0], ["N", "2c", 0, 0, 0.143], ["F", "2d", "1/3", "2/3", 0.5984]], "relaxed_in": "r²SCAN", "starting_structure": "a calculated one, made by putting other elements into a structure from the Materials Project or the Crystallography Open Database and relaxing it with the learned potential PET-OMat"}, "values": {"conductivity_W_per_m_K": null}, "ground_state": {"method": "r²SCAN", "program": "dft", "energy_above_hull_meV_per_atom": 6, "magnetic_order": "none"}, "notes_on_the_results": {"notes": ["The conductivity isn't settled, since the calculation gives its phonons a mean width of 15.4% of their frequencies, counting none as over 100%, which is too wide for the method, whose limit is 8%. That width may be the method's error, since the crystal has stiff bonds, with phonons up to 2137 cm⁻¹, and where such bonds swing, as in a molecular ion, this method can overstate four-phonon scattering. Without four-phonon scattering, whose calculated rates are unsure once they are so high, the mean width would be 3.6%. The fitted force constants give no imaginary phonon.", "The solution itself came to 0.99 W/(m K), as a mean over directions. That and the figures below may be far off, and count as no values. In our tests, crystals that were too anharmonic mostly came out at 0.4 to 0.9 times their measured conductivities, but CuI at 4 times. The force constants were fitted to the forces in 114 randomly displaced supercells, with Born charges found by perturbation theory with r²SCAN.", "By direction, the solution came to 0.98 W/(m K) in the plane of a and b, and 1.02 along c.", "The heat capacity is 1.86 MJ/(m³ K). In displacements as large as classical thermal motion's, the cubic forces are 27% of the harmonic ones. The strongest bonds set that figure, which says little of a loosely held atom. Over all the modes, most of which carry little heat, the phonons' widths are on average 15.4% of their frequencies, and would be 3.6% without four-phonon scattering. Four-phonon collisions make 54% of the scattering of those that carry the heat.", "Half of the heat is carried by phonons below 67 cm⁻¹, and nine tenths below 127, in a spectrum that reaches 2137 and whose widest gap runs from 1292 to 1994. Half is carried by free paths of over 2.4 nm, in modes that hold 4.3% of the heat capacity. Half is carried by phonons that are faster than 2.1 km/s, and half by those that live longer than 1.3 ps. These medians follow whichever modes still carry the heat, so more scattering can raise them.", "By frequency, in steps of 20 cm⁻¹ from zero, the shares of the heat are 4, 21, 20, 19, 17, 8, 5, 1, 1 and 1%, with 4% above 200. By branch, counted from the lowest at each wavevector, the first 6 carry 14, 24, 21, 14, 12 and 7%, and the other 15 together 7%.", "These are the 8 modes with the largest shares of the heat on this mesh of 1,575 wavevectors, each with its number of equivalent wavevectors, its frequency, speed and lifetime, and their joint share: branch 3 at q = (1/15, 0, 0), ×6, 26 cm⁻¹, 4.4 km/s, 13 ps, 8.1%; branch 2 at q = (1/15, 0, 0), ×6, 13 cm⁻¹, 2.2 km/s, 12 ps, 1.8%; branch 3 at q = (1/15, 1/15, 0), ×6, 44 cm⁻¹, 4.2 km/s, 3.5 ps, 1.5%; branch 1 at q = (1/15, 0, 0), ×6, 6 cm⁻¹, 1.4 km/s, 14 ps, 0.9%; branch 3 at q = (1/15, 0, 1/7), ×6, 32 cm⁻¹, 3.6 km/s, 2.5 ps, 0.9%; branch 3 at q = (0, 1/15, 1/7), ×6, 32 cm⁻¹, 3.5 km/s, 2.5 ps, 0.9%; branch 2 at q = (2/15, 1/15, 0), ×12, 35 cm⁻¹, 2.2 km/s, 3.4 ps, 0.7%; branch 4 at q = (1/5, 1/15, 0), ×12, 87 cm⁻¹, 3.3 km/s, 1.5 ps, 0.7%. The modes nearest Γ also stand for the longer waves that the mesh misses, so their shares, and those of the lowest frequencies, depend on the mesh. The four-phonon rates are sampled at random, so the lifetime and share of a mode that is scattered mostly that way can be far off.", "It would be 194% higher without four-phonon scattering, the same with one isotope of each element, and 1% lower by relaxation times, which treat every collision as resisting the flow. The rise without four-phonon scattering is more than those collisions' share suggests, partly since it rests on modes with little other scattering, which are sampled coarsely. Tunnelling between modes gives 36% of it, or 0.36 W/(m K), which is left out of the shares of the heat above. Our own correction for the longest sound waves, which phono3py's mesh samples poorly, gives 4% of the conductivity. In grains of 100 nm, whose walls scatter every phonon, it is 0.95 W/(m K), or 96% as much. That includes 0.36 W/(m K) of tunnelling, which was calculated again with the walls' scattering added to the modes' widths. Of the heat in those grains, tunnelling aside, half is carried below 69 cm⁻¹ and nine tenths below 130, and the lowest three branches carry 57%. With tunnelling, the conductivity within such a grain is 0.91 W/(m K) along a, 0.91 along b and 1.01 along c. Tunnelling isn't calculated again for the mean values without four-phonon scattering and with one isotope of each element, but is held at 0.36 W/(m K).", "By the fitted force constants, the lowest optical mode at Γ is 53 cm⁻¹, moving the atoms mostly perpendicular to c, with 87% of its kinetic energy on Ba; and the lowest mode of the waves that double the cell, at A, is 5 cm⁻¹, moving the atoms mostly perpendicular to c, with 81% of its kinetic energy on Ba and 11% on F. Under 40 cm⁻¹ the fit can be off by tens of cm⁻¹, and can hide a weak instability. A mode can be low because its atoms are heavy, so these shares needn't show which atom is held most loosely.", "At 600 K its phonons are strongly damped. Heat then also shifts their frequencies, which is left out, and can change the value by a third or more. The widths and the four-phonon share may be too high, and the conductivity too low, since the crystal has stiff bonds, with phonons up to 2137 cm⁻¹, and where such bonds swing, as in a molecular ion, this method can overstate four-phonon scattering.", "Its harmonic spectrum, by frozen waves, leaves it unsettled whether any mode is imaginary. The lowest came out at 7i cm⁻¹ at A."]}, "run_times": {"this_property": ["Drawing of randomly displaced supercells: 1 s on 4 vCPUs (AMD EPYC).", "r²SCAN single point, 118 runs: from 7 s (21 atoms, 12 k-points) to 20 s (35 atoms, 8 k-points) on 4 vCPUs (AMD EPYC), summing to 25 min.", "r²SCAN DFPT permittivity and Born charges with their ground state (7 atoms, 81 k-points, further k-points of its own for the field's response): 15 s on 4 vCPUs (AMD EPYC).", "phono3py and FourPhonon, phonon Boltzmann transport with three-phonon scattering and randomly sampled four-phonon processes, after a fit of force constants to given forces (7 atoms, 1,575 three-phonon q-points): 3.1 min on 16 vCPUs (Intel Xeon).", "Together these used 2.5 vCPU-hours."]}}